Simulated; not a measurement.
{"material": "Fm-3m VN(100) on P4/mmm TiAl(110)", "family": "joints between two conductors", "design": {"substrate": "TiAl", "film": "VN", "fit": 1}, "method": "One abrupt interface between two stoichiometric slabs in vacuum, at 0 K, with the film strained to the substrate. Indices are on the axes of each space group's standard setting. Each crystal was relaxed beforehand in r²SCAN+rVV10 in VASP. The learned potential PET-MAD ranked its faces and endings, and with D3 chose the arrangement, and but for magnetic metals and some other magnets set the film's thinning and inner displacements and each slab's far face, which DFT holds as they are. r²SCAN+rVV10 in our DFT code (PAW, 480 eV, dipole correction) relaxed up to 6 Å on each side of the interface, and the same atoms of each slab alone, for up to three pairs of endings. The values are those of the pair with the highest work of separation less the cost of its two cuts, which is the potential's less what the bare slabs gain in DFT.", "check_against_measurements": {"summary": "The works were compared with published values for 30 pairs. The 6 pairs of solid elements, whose values rest on estimated surface energies, were 0.27 J/m² off (root mean square), but the 24 of a metal on a carbide, nitride or boride, mostly measured as liquid drops and then raised by 28% (the median by which the solid metals' calculated surface energies exceed their liquids' measured surface tensions), were 1.3 J/m² too high on average, and their differences hardly beat predicting none (1.15 against 1.26 J/m²). The work functions of 41 faces, nearly all of elements, were 0.31 eV off, and 0.11 eV too low on average. Works between other compounds, and the distance, are unchecked. About a fifth of the library was added after this comparison: most of its magnets, ordered alloys and semimetals, every crystal of over 24 atoms, and those with Pr, Nd or a noble gas.", "properties": {"work of separation": {"bar": "missed, with an error in a change of 1.18 J/m², against a bar of 0.45 and 1.44 for predicting no change", "least_change_taken_as_resolved": "1.45 J/m²"}, "contact potential": {"bar": "missed, with an error in a change of 0.41 eV, against a bar of 0.30 and 0.82 for predicting no change", "least_change_taken_as_resolved": "0.45 eV"}}}, "warnings": ["VN is taken to have no magnetic order, and so has no spin here, whether or not r²SCAN would give it a moment.", "Nothing tests how far the two crystals would react in time, or whether this interface could be grown. Other faces, endings or oxygen contents can give very different values."], "substrate": {"formula": "TiAl", "space_group": "P4/mmm", "lattice_lengths_A": [2.806, 2.806, 4.061], "face": "(110)", "cells_in_the_ending": 1, "outer_planes_before_relaxing": "TiAl, TiAl at 2.0 Å", "on_the_relaxed_bare_face": "each element's outermost atom lies at a depth of 0.0 Å for Al and 0.0 Å for Ti", "bare_work_function_eV": 4.18}, "film": {"formula": "VN", "space_group": "Fm-3m", "lattice_lengths_A": [4.099, 4.099, 4.099], "face": "(100)", "cells_in_the_ending": 1, "outer_planes_before_relaxing": "VN, VN at 2.0 Å", "on_the_relaxed_bare_face": "each element's outermost atom lies at a depth of 0.0 Å for N and 0.3 Å for V", "note": "The lattice lengths are the unstrained crystal's, and the bare levels the strained film's.", "bare_work_function_eV": 3.83}, "fit": "2 cells of VN(100) on 1 of TiAl(110), with [010] along [1-10], in 16.1 Å² and 36 atoms; the film is strained by −0.9% and −3.2% in the plane and +1.4% along its normal", "values": {"work_of_separation_J_per_m2": 3.09, "shortest_distance_across_A": 2.01, "contact_potential_eV": -0.35}, "standard_errors": {}, "definitions": {"work_of_separation_J_per_m2": "The energy to part the interface into two relaxed slabs, with the film still strained.", "shortest_distance_across_A": "The shortest distance between an atom of the substrate and one of the film.", "contact_potential_eV": "The film's work function less the substrate's, on the bare faces that join."}, "search": ["the learned potential PET-MAD, with D3's dispersion, relaxed 32 placings, and has a work of separation of 3.40 J/m² for this one", "TiAl ends, before relaxing and in one cell of its face, in TiAl, TiAl at 2.0 Å", "VN ends, before relaxing and in one cell of its face, in VN, VN at 2.0 Å", "TiAl's (110) is (100) on the fcc-like axes that are often used for it"], "other_endings": [], "bonding": "shortest distance across 2.01 Å (N–Ti, the film's atom first); contacts within 1.17 times their covalent radii and 0.7 Å of both atoms' shortest: N–Ti 6.2 per nm² at 2.01 Å, N–Al 6.2 per nm² at 2.01 Å", "structure": {"cell_A": [[3.969, 0.0, 0.0], [0.0, 4.061, 0.0], [0.0, 0.0, 35.84]], "symbols": "Ti Al Ti Al Ti Al Ti Al Ti Al Ti Al V N V N V N V N V N V N V N V N V N V N V N V N", "substrate_atoms": 12, "positions_from_the_learned_potential_A": [[1.98, 4.06, 6.75], [3.97, 2.03, 6.75], [0.0, 4.06, 8.72], [1.98, 2.03, 8.68], [1.98, 4.06, 10.68], [3.97, 2.03, 10.68], [0.0, 0.0, 12.64], [1.98, 2.03, 12.64], [1.99, 0.0, 14.58], [0.0, 2.03, 14.6], [0.0, 4.06, 16.52], [1.99, 2.02, 16.58], [0.06, 4.05, 28.82], [2.04, 4.05, 29.09], [0.06, 2.01, 27.02], [0.06, 4.04, 26.87], [0.06, 4.04, 24.82], [0.06, 2.01, 24.82], [0.01, 1.91, 22.87], [0.0, 3.99, 22.71], [0.01, 3.95, 20.56], [0.02, 1.97, 20.74], [0.01, 2.09, 18.7], [0.01, 0.03, 18.57], [2.04, 2.02, 28.82], [0.06, 2.02, 29.09], [2.04, 4.04, 27.02], [2.04, 2.01, 26.87], [2.04, 2.01, 24.82], [2.04, 4.04, 24.82], [1.98, 0.12, 22.88], [2.0, 2.09, 22.73], [2.01, 2.13, 20.58], [2.0, 0.04, 20.73], [1.99, 3.95, 18.69], [2.0, 1.96, 18.61]], "relaxed_positions_A": [[1.98, 4.06, 6.75], [3.97, 2.03, 6.75], [0.0, 4.06, 8.72], [1.98, 2.03, 8.68], [1.98, 4.06, 10.68], [3.97, 2.03, 10.68], [-0.0, 0.0, 12.65], [1.98, 2.03, 12.67], [1.98, 0.0, 14.62], [-0.0, 2.03, 14.64], [-0.0, 4.06, 16.57], [1.98, 2.02, 16.6], [-0.0, 4.09, 28.95], [1.99, 4.09, 29.22], [0.0, 2.05, 27.14], [0.0, 4.08, 27.0], [0.0, 4.08, 24.95], [0.0, 2.05, 24.95], [-0.0, 1.9, 23.01], [-0.01, 3.98, 22.82], [-0.01, 3.97, 20.66], [-0.01, 1.97, 20.83], [-0.0, 2.08, 18.83], [-0.0, 0.02, 18.58], [1.98, 2.06, 28.95], [0.0, 2.06, 29.22], [1.99, 4.08, 27.14], [1.99, 2.05, 27.0], [1.98, 2.05, 24.95], [1.98, 4.08, 24.95], [1.98, 0.05, 22.99], [1.98, 2.05, 22.84], [1.98, 2.11, 20.67], [1.98, 0.04, 20.83], [1.98, 3.92, 18.87], [1.98, 1.93, 18.61]], "largest_force_eV_per_A": 0.077}, "run_times": ["structure search with the learned potential PET-MAD and D3 (36 atoms): 117 s on 16 vCPUs (AMD EPYC).", "r²SCAN+rVV10 relaxation of a slab in our DFT code, 3 runs (12 to 36 atoms): 23 to 151 s each on 16 vCPUs (Intel Xeon).", "r²SCAN+rVV10 single point of a slab in our DFT code, 3 runs (12 to 36 atoms): 14 to 58 s each on 16 vCPUs (Intel Xeon)."]}